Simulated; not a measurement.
{"formula": "Mg3Rh2CuIn3", "space_group": "P-62m", "property": "orbital make-up of the electronic states", "method": {"name": "r²SCAN, with Löwdin's projections of the states", "program": "our DFT code", "known_error": "In our tests on 61 crystals, our DFT code and VASP agreed within 0.05 eV on a centre and 1 point on a share nine times in ten, but another choice of orbitals often changes a share by 10 to 60% of itself, and typically moves a centre by 0.1 eV, or by 0.3 for an early metal's d and 0.7 for a metal's p."}, "notes": ["Our DFT code projects the states on free atoms' orbitals, made orthogonal by Löwdin's method, and our own script averages over energy, so counts and shares are approximate.", "A shell's centre is the mean energy of the middle 80% of its filled states, over all its element's atoms, and its marks are the means around their 10% and 90% points. Its count includes its share of the bonds, so a formally empty shell has one too.", "Energies are from the Fermi level, and states are counted down to −12 eV, or −17 for In 5s and In 5p. A shell may have gaps between its marks, so its centre is a mean and needn't be a level. Weight in a distant band can pull a mark far out, and the centre too.", "Densities of states are of both spins, and are converged to about 5%, except beside narrow peaks and in dips. Those at the Fermi level are averaged over about 0.1 eV, so beside a steep edge they take in its tail.", "The rest of the states lies in shells that aren't named, such as most elements' outer s, or in no orbital, as between the atoms. Most metals' empty p shells aren't projected on, so their neighbours' counts and shares take in part of that weight.", "These states are calculated without spin–orbit coupling, which would split In 5p."], "values": {"filled_shells": {"Rh 4d": {"electrons_per_atom": 8.7, "centre_eV": -2.03, "lower_mark_eV": -3.3, "upper_mark_eV": -1.0}, "Cu 3d": {"electrons_per_atom": 9.7, "centre_eV": -3.49, "lower_mark_eV": -4.2, "upper_mark_eV": -2.7}, "In 5s": {"electrons_per_atom": 1.3, "centre_eV": -5.86, "lower_mark_eV": -8.5, "upper_mark_eV": -1.4}, "In 5p": {"electrons_per_atom": 2.6, "centre_eV": -3.28, "lower_mark_eV": -6.7, "upper_mark_eV": -0.6}}, "states_at_the_fermi_level_per_eV_per_atom": 0.37, "mean_states_per_eV_per_atom_in_ranges_from_the_fermi_level": {"−1.5 to 0 eV": 0.6, "−0.3 to 0 eV": 0.35, "0 to 0.3 eV": 0.43, "0 to 1.5 eV": 0.34}, "shares_at_the_fermi_level_percent": {"In 5p": 38, "Rh 4d": 29, "In 5s": 7, "Cu 3d": 2, "the rest": 23}, "states_at_the_fermi_level_per_eV_per_atom_of_its_element": {"Rh 4d": 0.49, "Cu 3d": 0.059, "In 5s": 0.083, "In 5p": 0.43}}, "structure": {"cell": {"a": 7.623, "c": 3.18}, "sites": [["Mg", "3f", 0.3872, 0, 0], ["Rh", "2d", "1/3", "2/3", 0.5], ["Cu", "1a", 0, 0, 0], ["In", "3g", 0.714, 0, 0.5]], "relaxed_in": "r²SCAN", "starting_structure": "a calculated one from the Alexandria database"}, "ground_state": {"method": "r²SCAN", "program": "our DFT code", "energy_above_hull_meV_per_atom": 77, "magnetic_order": "none"}, "notes_on_the_results": {"notes": ["Within 1.5 eV of the Fermi level the density of states, per eV and atom and averaged over about 0.1 eV, is highest (1.05) at −1.20 eV. Within 1.5 eV of the Fermi level it is lowest (0.26) at +1.25 eV."]}, "run_times": {"this_property": ["Our DFT code, r²SCAN single point with density of states (9 atoms, 396 k-points, 2,100-point k-mesh for the density of states): 25 s on 16 vCPUs (AMD EPYC)."]}}